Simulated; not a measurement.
{"defect": "interstitial H", "place": "0.3 Å into the amorphous GeO₂ from interface 2, Ge(001) under GeO₂", "stack": "GeO₂ on Ge(001)", "series": ["interstitial H in a stack of GeO₂ on Ge(001), by its depth at interface 2, Ge(001) under GeO₂"], "model": "The clean cell has 193 atoms and is 11.4 × 11.4 Å in the plane. It repeats 18 Å of Ge and 11 Å of amorphous GeO₂, with no vacuum. In the plane the Ge has r²SCAN's lattice constant (a = 5.677 Å). The film is one small, fully bonded network of about 3.6 g/cm³, which stands in for the glass. The channel's atoms with one, two and three bonds to O number 4, 4 and 0 at interface 1, and 1, 4 and 3 at interface 2. The cell is one of 48 networks that were annealed by switching bonds under a model of springs, with six H atoms on chosen sorts of site. The learned potential PET-MAD relaxed the lowest, and r²SCAN chose among eight for a low energy, a clean gap, a small field in the channel and a usual density. The cell was aged until 47 anneals and pushes with PET-MAD proposed nothing that r²SCAN put 0.01 eV lower. r²SCAN then relaxed its atoms and its period. A real interface has many local structures, and this is only one.", "method": "Plane-wave PAW DFT in our DFT code, with waves that fade out about a cutoff of 510 eV and end at 561, the one k-point (¼, ¼, ¼) and 0.01 eV of Gaussian smearing. The meta-GGA r²SCAN and the screened hybrid HSE06 each relaxed all the atoms, at a fixed lattice. The learned potential PET-MAD, which knows no charge, relaxed 74 starts near this site and proposed 32 forms. Rough neutral single points, and then the relaxed states' orbitals, suggested which charges could be stable with the Fermi level between about -1.6 and 2.0 eV on HSE06's scale below. No charge past ±4 was tried, nor past ±2 in a cell that differs from the clean one only by an O atom or an added H. r²SCAN relaxed the likeliest forms, and some that were built by rule, with the charge +1, 0 or −1. In each charge that it held, it also relaxed any new form among the lowest two that another learned potential found from those forms and 32 or more distortions. That search had two rounds, whose starts and forms are counted together, repeats included. The second had more and other distortions, and handed up to twice as many forms to r²SCAN. HSE06 relaxed the lowest of them and further starts, with the charge +1, 0 or −1. Each charge's lowest state was then solved again, in every functional, with a free spin and a search for lower electronic states. A charge counts only if it stays at the defect. Its periodic images are removed by this study's own solution of Komsa and Pasquarello's model, with a Gaussian charge and a fitted dipole between layers of calculated permittivity, lined up at the far atoms. As a check, HSE06 relaxed each state again in a cell of twice the area, without that search. A layer's band edges are calculated apart, in the same functional on a k-mesh, and lined up by the potential at its inner atoms. They are the bulk material's, and lack a thin layer's confinement, though a monolayer's are those of the lone sheet. A crystal's have r²SCAN's shift from spin–orbit coupling, which nothing else has, and a glass's lie in the tails of its bands. No energy has vibrations or temperature.", "known_errors": "Against 10 measured levels of dangling bonds at Si and SiC under SiO₂, HSE06 was 0.58 eV off on average (28% of the gap). That failed our check, as it did no better between like cases than predicting no change. On Si its +1/0 levels were on average 0.31 eV too low (28%), and its 0/−1 levels 0.13 eV too high (12%). On SiC those of a C adatom over a second-layer C, which may not be the measured centre, were 2.01 eV too high (62%). Against 46 measured levels of main-group defects in bulk crystals, placed in the middle of such stacks' channels, HSE06 gave a value for 43, and was 0.13 eV off on average (7% of the gap). That missed our marks, but beat predicting no change between like cases. Against 24 measured levels of transition metals placed likewise, HSE06 was 0.18 eV off on average (13% of the gap). That passed our check. Against 9 measured levels in insulators, which are less surely assigned, HSE06 gave a value for 7, and was 0.54 eV off on average (8% of the insulator's calculated gap), mostly too low. That missed our marks, but beat predicting no change between like cases. Against 36 measured valence offsets at insulators, HSE06 was 0.73 eV off on average (36% of their size), mostly too low. That missed our marks, but beat predicting no change between like cases. HSE06's isotropic hyperfine couplings were a median of 22% from 9 measured ones. That missed our marks, but beat predicting no change between like cases. This stack's HSE06 barrier for holes from Ge into amorphous GeO₂, as a mean over its interfaces, is 0.64 eV (16%) under the median of 3 laboratories' measurements, which span 0.9 eV. A 4×4 k-mesh moved r²SCAN's formation energies of seven defects by up to 0.03 eV (about 1%) in a stack on Si that is 12 Å wide, and a Si vacancy's by 0.18 eV (about 5%) in one of 11 Å. The search for forms had one round unless the method says two, and it can miss a lower one, above all in a glass. After one round, a harder search put some charge over 0.1 eV lower in r²SCAN in 18 of 70 random defects, by 0.55 eV on average (19% of those formation energies) and up to 1.3. After two, a third round did so in 8 of 50 others, by 0.47 eV on average (23% of those formation energies) and up to 1.0. A state with fewer than two unpaired electrons had our DFT code's light search for lower electronic states, and its standard one lowered none of 180 such states. In 139 defects, VASP's r²SCAN levels on the same structures differed by 0.02 eV on average (0.8% of the first layer's HSE06 gap).", "notes": ["In HSE06 these atoms have left their sites in the clean stack, by up to 1.6 Å: in charge −1, O143. The energies and levels of such a charge include that rearrangement.", "In HSE06's charge 0 and −1 the H is no atom or hydride, but still a proton on an anion, and each electron beyond charge +1 lies on the stack's own atoms beside it.", "The defect may have further levels in its own layer's wider gap, since a charge whose orbital lies in the bands of Ge can't be kept on it here.", "At a level outside the gap of Ge, one of the two charges would in time give its carrier to those bands. It stays at the defect here, since this thin cell's gap is wider or its own atoms hold it."], "conventions": "Edges, levels and orbitals count from each functional's own valence edge of Ge, where that layer comes nearest to the defect. A formation energy has the Fermi level there, and exchanges atoms with H₂ molecules. Atoms keep their numbers in the clean stack. The near atoms' places count from the defect's centre, with z across the layers. Each is at its periodic image nearest that, so a bond may cross the cell's edge. An IAO charge is an atom's charge in our DFT code's intrinsic atomic orbitals. A distortion includes any shift of whole layers against each other, which so small a cell can exaggerate.", "band_edges_eV": {"HSE06": {"Ge": {"valence": 0.0, "conduction": 0.67}, "amorphous GeO₂": {"valence": -3.18, "conduction": 2.01}}, "HISS": {"Ge": {"valence": 0.0, "conduction": 0.93}, "amorphous GeO₂": {"valence": -3.67, "conduction": 2.61}}, "TASK": {"Ge": {"valence": 0.0, "conduction": 0.73}, "amorphous GeO₂": {"valence": -2.78, "conduction": 2.45}}, "r²SCAN": {"Ge": {"valence": 0.0, "conduction": 0.26}, "amorphous GeO₂": {"valence": -2.49, "conduction": 1.45}}, "G₀W₀ from HSE06, in the bulk crystal, on HSE06's scale, with no like correction to the defect's levels": {"known_error": "G₀W₀'s edges aren't shown to be better than the hybrids'.", "Ge": {"valence": -0.51, "conduction": 0.27}}}, "lowest held charges as the Fermi level rises through the gap of Ge": {"HSE06": ["+1", "−1"], "HISS": ["+1"], "TASK": ["+1", "−1"], "r²SCAN": ["+1"]}, "charge_transition_levels": [{"charges": "+1/0", "eV": {"HSE06": 0.86, "HISS": 1.04, "TASK": 0.65, "r²SCAN": 0.61}, "against Ge": {"over the conduction edge": ["HSE06", "HISS", "r²SCAN"], "in the gap": ["TASK"]}, "in_HSE06": {"both_charges_can_be_the_lowest": false, "mass_weighted_distortion_angstrom_root_u": 8.9, "note": "The two charges differ in their bonds, so the distortion and any relaxation energy include that rebonding, which may have a barrier.", "from the edges of Ge, eV": {"over_valence": 0.86, "under_conduction": -0.2}, "from the edges of amorphous GeO₂, eV": {"over_valence": 4.04, "under_conduction": 1.15}, "at the fixed atoms of charge 0": {"vertical_level_eV": -0.06, "relaxation_energy_eV": 0.92}, "eV in a cell of twice the area": 0.89}}, {"charges": "+1/−1", "eV": {"HSE06": 0.66, "HISS": 0.94, "TASK": 0.55, "r²SCAN": 0.39}, "against Ge": {"in the gap": ["HSE06", "TASK"], "over the conduction edge": ["HISS", "r²SCAN"]}, "in_HSE06": {"both_charges_can_be_the_lowest": true, "mass_weighted_distortion_angstrom_root_u": 17.2, "that without the shift of the whole Ge against the rest": 14.7, "note": "The two charges differ in their bonds, so the distortion and any relaxation energy include that rebonding, which may have a barrier.", "from the edges of Ge, eV": {"over_valence": 0.66, "under_conduction": 0.01}, "from the edges of amorphous GeO₂, eV": {"over_valence": 3.84, "under_conduction": 1.35}, "eV in a cell of twice the area": 0.67}}, {"charges": "0/−1", "eV": {"HSE06": 0.45, "HISS": 0.83, "TASK": 0.45, "r²SCAN": 0.17}, "against Ge": {"in the gap": ["HSE06", "HISS", "TASK", "r²SCAN"]}, "in_HSE06": {"both_charges_can_be_the_lowest": false, "mass_weighted_distortion_angstrom_root_u": 15.9, "that without the shift of the whole Ge against the rest": 13.9, "from the edges of Ge, eV": {"over_valence": 0.45, "under_conduction": 0.21}, "from the edges of amorphous GeO₂, eV": {"over_valence": 3.63, "under_conduction": 1.55}, "eV in a cell of twice the area": 0.45}}], "U = E(q+1) + E(q−1) − 2E(q), in eV, by q": {"0": {"HSE06": -0.41, "HISS": -0.21, "TASK": -0.2, "r²SCAN": -0.43}}, "charge_states": [{"charge": "+1", "formation_energy_eV": {"HSE06": -0.05, "HISS": -0.13, "r²SCAN": 0.19}, "in_HSE06": {"net_spin_moment_mu_B": 0, "atoms": [{"atom": "H194", "bonds_angstrom": {"O143": 0.994}, "iao_charge": 0.4}], "new_bonds_angstrom": {"O143–H194": 0.99}, "largest_move_of_a_host_atom_angstrom": {"within 5 Å": 0.31, "beyond": 0.18}, "included_correction_for_periodic_images_eV": 0.09, "near_atoms_angstrom": {"H194": [0.13, -0.53, 0.52], "O143": [-0.48, -1.28, 0.28], "O179": [1.49, 0.56, 0.35], "Ge130": [-0.03, -1.77, -1.46], "O169": [1.41, -0.93, -1.9], "Ge120": [2.39, 0.3, -1.16], "O177": [-1.36, -1.37, -2.42], "Ge1": [2.18, 1.34, 1.82], "Ge8": [-1.35, -2.16, 1.84], "O160": [-2.95, 1.72, 0.31], "H104": [-2.15, 1.21, -2.67], "O180": [2.43, 1.75, -2.07], "O149": [-1.23, 3.11, -1.45], "O178": [0.2, -3.46, -1.32], "Ge9": [0.38, 2.47, 3.1], "Ge14": [-2.56, -0.4, 3.04], "Ge103": [-2.12, -0.12, -3.4]}}, "change of HSE06's formation energy in a cell of twice the area, eV": 0.0, "higher_forms_without_the_electronic_search": {"r²SCAN": [{"eV_higher": 0.11, "net_spin_moment_mu_B": 0, "new_bonds_angstrom": {"O160–H194": 0.98}}, {"eV_higher": 0.21, "net_spin_moment_mu_B": 0, "new_bonds_angstrom": {"O179–H194": 0.97}}, {"eV_higher": 0.76, "net_spin_moment_mu_B": 0, "new_bonds_angstrom": {"Ge8–O178": 1.94, "Ge14–O143": 1.81, "Ge130–H194": 1.5}, "broken_bonds_angstrom": {"Ge8–Ge14": 3.23, "Ge130–O143": 3.24}}]}}, {"charge": "0", "formation_energy_eV": {"HSE06": 0.82, "HISS": 0.91, "r²SCAN": 0.8}, "in_HSE06": {"net_spin_moment_mu_B": 1, "atoms": [{"atom": "H194", "bonds_angstrom": {"O143": 0.977}, "iao_charge": 0.39}, {"atom": "Ge8", "bonds_angstrom": {"O174": 1.791, "Ge14": 2.501, "Ge11": 2.516}, "bond_angles_degrees": [105.4, 107.5, 109.1], "iao_charge": 0.58, "iao_charge_in_the_clean_stack": 0.94}, {"atom": "O143", "bonds_angstrom": {"H194": 0.977, "Ge130": 1.763}, "bond_angles_degrees": [107.5], "iao_charge": -0.8, "iao_charge_in_the_clean_stack": -0.83}], "new_bonds_angstrom": {"O143–H194": 0.98}, "broken_bonds_angstrom": {"Ge8–O143": 2.66}, "largest_move_of_a_host_atom_angstrom": {"within 5 Å": 0.94, "beyond": 0.31}, "hirshfeld_spins": {"Ge8": 0.39, "Ge11": 0.11, "Ge14": 0.08, "O143": 0.07}, "hyperfine_couplings_MHz": [{"atom": "Ge8", "isotope": "Ge-73", "isotropic": -430.9, "principal_values": [-465.1, -414.4, -413.3]}, {"atom": "O143", "isotope": "O-17", "isotropic": -69.5, "principal_values": [-89.0, -59.9, -59.6]}, {"atom": "O174", "isotope": "O-17", "isotropic": -74.6, "principal_values": [-86.2, -69.3, -68.3]}, {"atom": "Ge11", "isotope": "Ge-73", "isotropic": -48.5, "principal_values": [-59.3, -43.4, -42.7]}], "included_correction_for_periodic_images_eV": 0.0, "near_atoms_angstrom": {"H194": [0.0, 0.0, 0.0], "O143": [-0.67, -0.62, -0.35], "O179": [1.6, 0.69, 0.21], "Ge130": [0.1, -1.56, -1.63], "O169": [1.62, -0.86, -2.07], "Ge120": [2.54, 0.36, -1.25], "Ge1": [2.17, 1.32, 1.78], "Ge8": [-1.42, -2.25, 1.6], "H104": [-2.02, 0.94, -2.51], "O178": [0.3, -3.19, -1.07], "O160": [-2.95, 1.75, 0.37], "O177": [-0.97, -1.54, -2.98], "O149": [-1.23, 3.15, -1.41], "O180": [2.64, 1.8, -2.2], "Ge9": [0.37, 2.42, 3.1], "Ge14": [-2.53, -0.51, 3.02], "Ge103": [-2.02, -0.24, -3.46], "Ge11": [0.37, -3.26, 3.05], "O174": [-2.65, -3.5, 1.23]}}, "change of HSE06's formation energy in a cell of twice the area, eV": 0.03, "higher_forms_without_the_electronic_search": {"r²SCAN": [{"eV_higher": 0.05, "net_spin_moment_mu_B": 1, "new_bonds_angstrom": {"O143–H194": 0.99}, "broken_bonds_angstrom": {"Ge8–O143": 2.52}}]}}, {"charge": "−1", "formation_energy_eV": {"HSE06": 1.27, "HISS": 1.74, "r²SCAN": 0.98}, "in_HSE06": {"net_spin_moment_mu_B": 0, "atoms": [{"atom": "H194", "bonds_angstrom": {"O143": 0.98}, "iao_charge": 0.37}, {"atom": "Ge8", "bonds_angstrom": {"O174": 1.817, "Ge14": 2.635, "Ge11": 2.64}, "bond_angles_degrees": [87.7, 102.8, 104.2], "iao_charge": 0.44, "iao_charge_in_the_clean_stack": 0.94}, {"atom": "O143", "bonds_angstrom": {"H194": 0.98, "Ge130": 1.762}, "bond_angles_degrees": [106.0], "iao_charge": -0.82, "iao_charge_in_the_clean_stack": -0.83}], "new_bonds_angstrom": {"O143–H194": 0.98}, "broken_bonds_angstrom": {"Ge8–O143": 2.73}, "largest_move_of_a_host_atom_angstrom": {"within 5 Å": 1.64, "beyond": 0.79}, "included_correction_for_periodic_images_eV": -0.01, "near_atoms_angstrom": {"H194": [1.02, -0.6, 0.31], "O143": [0.8, -1.54, 0.15], "O179": [1.66, 0.89, 0.06], "Ge130": [0.5, -1.68, -1.58], "O177": [-1.08, -1.24, -2.15], "O169": [1.64, -0.57, -2.31], "Ge8": [-1.66, -2.26, 1.1], "Ge120": [2.64, 0.51, -1.37], "Ge1": [2.12, 1.4, 1.72], "O160": [-2.96, 1.73, 0.42], "H104": [-1.98, 1.27, -2.61], "O149": [-1.26, 3.17, -1.32], "Ge103": [-1.84, -0.1, -3.23], "Ge14": [-2.5, -0.58, 2.94], "O178": [0.72, -3.37, -1.84], "Ge9": [0.3, 2.46, 3.08], "O180": [2.92, 1.94, -2.32], "Ge11": [0.13, -3.11, 2.85], "O174": [-2.89, -3.59, 1.11]}}, "change of HSE06's formation energy in a cell of twice the area, eV": 0.02, "higher_forms_without_the_electronic_search": {"HSE06": [{"eV_higher": 0.11, "net_spin_moment_mu_B": 0, "new_bonds_angstrom": {"Ge1–H194": 1.53}, "broken_bonds_angstrom": {"Ge1–Ge10": 3.35}}], "r²SCAN": [{"eV_higher": 0.04, "net_spin_moment_mu_B": 0, "new_bonds_angstrom": {"O143–H194": 0.98}, "broken_bonds_angstrom": {"Ge8–O143": 2.8}}, {"eV_higher": 0.11, "net_spin_moment_mu_B": 0, "new_bonds_angstrom": {"Ge1–H194": 1.53}, "broken_bonds_angstrom": {"Ge1–Ge10": 3.37}}, {"eV_higher": 0.25, "net_spin_moment_mu_B": 0, "new_bonds_angstrom": {"O179–H194": 0.99}, "broken_bonds_angstrom": {"Ge120–O179": 3.7}}, {"eV_higher": 0.39, "net_spin_moment_mu_B": 0, "new_bonds_angstrom": {"Ge9–H194": 1.57}, "broken_bonds_angstrom": {"Ge9–Ge17": 3.02}}, {"eV_higher": 0.53, "net_spin_moment_mu_B": 0, "new_bonds_angstrom": {"Ge6–H194": 1.53}, "broken_bonds_angstrom": {"Ge6–Ge16": 3.2}}, {"eV_higher": 0.77, "net_spin_moment_mu_B": 0, "new_bonds_angstrom": {"O143–H194": 0.99}, "broken_bonds_angstrom": {"Ge1–Ge10": 3.77}}, {"eV_higher": 0.82, "net_spin_moment_mu_B": 0, "new_bonds_angstrom": {"Ge100–H194": 1.54}}, {"eV_higher": 0.93, "net_spin_moment_mu_B": 0, "new_bonds_angstrom": {"Ge130–H194": 1.57}}, {"eV_higher": 1.05, "net_spin_moment_mu_B": 0, "new_bonds_angstrom": {"Ge120–H194": 1.6}}]}}], "agreement_of_the_functionals": {"formation_energies_of_one_sign": "2 of 3"}, "run_times": ["r²SCAN relaxation in our DFT code, 33 runs (193 to 194 atoms): 119 to 1,105 s each on 16 vCPUs (AMD EPYC, AMD EPYC 9755, Intel Xeon, Intel Xeon 6975P-C, Intel Xeon Platinum 8488C).", "search of the defect's forms with the learned potential PET-MAD, 2 runs (194 atoms): 292 to 375 s each on 16 vCPUs (AMD EPYC, Intel Xeon).", "r²SCAN single point with a search for lower states in our DFT code, 4 runs (193 to 194 atoms): 159 to 518 s each on 16 vCPUs (AMD EPYC, Intel Xeon).", "r²SCAN rough single points on the proposed forms in our DFT code, 8 runs (194 atoms): 113 to 337 s each on 16 vCPUs (AMD EPYC, Intel Xeon).", "relaxations with a learned potential, and not DFT, 6 runs (194 atoms): 6 to 11 s each on one shared H100.", "HSE06 relaxation in our DFT code (193 atoms): 317 s on 32 vCPUs (AMD EPYC).", "HSE06 single point with a search for lower states in our DFT code (193 atoms): 48 s on one H200.", "HSE06 relaxation in our DFT code, 7 runs (194 to 387 atoms): 19 to 119 s each on one H100.", "HSE06 single point with a search for lower states in our DFT code, 4 runs (194 atoms): 45 to 59 s each on one H100.", "HISS single point with a search for lower states in our DFT code, 3 runs (194 atoms): 57 to 73 s each on one H100.", "HISS single point with a search for lower states in our DFT code (193 atoms): 60 s on one H200.", "TASK single point with a search for lower states in our DFT code, 3 runs (194 atoms): 13 to 16 s each on one H100.", "TASK single point with a search for lower states in our DFT code (193 atoms): 150 s on 16 vCPUs (AMD EPYC).", "r²SCAN relaxation in our DFT code (193 atoms): 22 s on one H100.", "HSE06 relaxation in our DFT code (386 atoms): 55 s on one H200."]}